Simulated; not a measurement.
{"formula": "C10H18N2NiO8", "space_group": "P2_1/c", "property": "relaxed structure and formation energy", "method": {"name": "r²SCAN+rVV10", "program": "dft", "known_error": "On molecular and organic crystals with hydrogen in our tests, none with a Hubbard U, it put 14 formation energies 0.1 eV per atom below their measured enthalpies, and made volumes 5% too small, on average. Its competing phases and elements may have used any of our builds. Put on one zero, their energies agreed within 0.13 meV per atom in nine of ten, but about one magnetic run in fifty ended in another state."}, "notes": ["The hull is built from a list of measured and predicted phases of these elements, in the same method. Most of those were relaxed by a learned potential and then loosely by DFT, which in a few left the potential's cell as it was.", "In our tests the cohesive energies of 22 transition metals missed by 0.4 eV per atom on average, and a compound carries its elements' errors in proportion.", "The formation energy leaves out zero-point energy, which matters with so much hydrogen.", "An organic compound can lie far above the hull and still keep, since its bonds change only over high barriers.", "The groups are judged by their atoms' distances, and leave out bonds to metals.", "A label such as H1 counts that element's sites, in the structure's order.", "The formation energy is relative to N₂ molecules, H₂ molecules, ferromagnetic fcc Ni, graphite and O₂ molecules.", "Our list of phases has no other structure of this formula, so none was compared.", "Without a U, the gap in r²SCAN+rVV10 of a compound with moments on an open d shell can be several times too narrow.", "r²SCAN+rVV10 can choose the wrong magnetic order, or give one to a crystal that really has none."], "caution": "Some of these results are doubtful; see the notes after them.", "structure": {"cell": {"a": 8.247, "b": 11.813, "c": 7.829, "beta": 114.63}, "sites": [["N", "4e", 0.4239, 0.2153, 0.0297], ["H", "4e", 0.1234, 0.6583, 0.7444], ["H", "4e", 0.1155, 0.7037, 0.5513], ["H", "4e", 0.1566, 0.2389, -0.0543], ["H", "4e", 0.3227, 0.1254, 0.4204], ["H", "4e", 0.3119, 0.6835, 0.2869], ["H", "4e", 0.3751, 0.6269, 0.5147], ["H", "4e", 0.4531, 0.562, 0.3585], ["H", "4e", 0.5265, 0.1234, 0.6309], ["H", "4e", 0.4713, 0.6613, 0.0862], ["Ni", "2a", 0, 0, 0], ["C", "4e", 0.0063, 0.0344, 0.3805], ["C", "4e", 0.0327, 0.5788, 0.9657], ["C", "4e", 0.2631, 0.1755, -0.0018], ["C", "4e", 0.4199, 0.6423, 0.4037], ["C", "4e", 0.451, 0.1664, 0.4974], ["O", "4e", 0.0152, 0.0789, 0.2397], ["O", "4e", 0.0735, 0.6739, 0.9246], ["O", "4e", 0.1476, 0.637, 0.6346], ["O", "4e", 0.2344, 0.075, 0.0248]], "relaxed_in": "r²SCAN+rVV10", "before_relaxation": {"source": "a measured one from the Crystallography Open Database", "space_group": "P2_1/c", "cell": {"a": 8.366, "b": 11.93, "c": 7.928, "beta": 112.24}, "sites": [["N", "4e", 0.4144, 0.2218, 0.0565], ["H", "4e", 0.1194, 0.6557, 0.7281], ["H", "4e", 0.1254, 0.6968, 0.5547], ["H", "4e", 0.1695, 0.2259, 0.0025], ["H", "4e", 0.3278, 0.1218, 0.4869], ["H", "4e", 0.3425, 0.6852, 0.3031], ["H", "4e", 0.4045, 0.6474, 0.5054], ["H", "4e", 0.4589, 0.5785, 0.3688], ["H", "4e", 0.4899, 0.1282, 0.6672], ["H", "4e", 0.4899, 0.6416, 0.0185], ["Ni", "2a", 0, 0, 0], ["C", "4e", 0.002, 0.0327, 0.3799], ["C", "4e", 0.0382, 0.5766, 0.9693], ["C", "4e", 0.2624, 0.1772, 0.0267], ["C", "4e", 0.4355, 0.6523, 0.4019], ["C", "4e", 0.4375, 0.1571, 0.5467], ["O", "4e", 0.005, 0.075, 0.2364], ["O", "4e", 0.0857, 0.67, 0.9317], ["O", "4e", 0.1398, 0.637, 0.6281], ["O", "4e", 0.2333, 0.0768, 0.0283]]}}, "values": {"formation_energy_eV_per_atom": -0.521, "energy_above_hull_meV_per_atom": 180, "cohesive_energy_eV_per_atom": 4.53, "band_gap_eV": 2.81, "gap_is_direct": false, "least_direct_gap_eV": 3.11, "density_g_per_cm3": 1.69, "volume_Å3_per_atom": 8.89, "magnetic_order": "ferromagnetic", "kind_of_order_is_decided_in_this_method": false, "net_moment_μB_per_formula_unit": 2.0, "covalent_groups_of_non_metals_per_formula_unit": {"C3H7NO": 2, "H2O": 2, "C4O4": 1}, "dimensions_of_bonding": 1, "is_polar": false, "nearest_neighbours_Å": {"H–O": 0.99, "H–C": 1.09, "C–O": 1.25, "N–C": 1.33, "Ni–O": 2.04}, "neighbours": {"N": "3 C (1 at 1.33 and 2 at 1.45 Å)", "H1 and H2": "1 O at 0.99 Å, facing 1 O at 1.64 to 1.70 Å (O–H···O 171 to 175°)", "H3, H4, H5, H6, H7, H8 and H9": "1 C at 1.09 to 1.10 Å", "Ni": "6 O (2 at 2.04, 2 at 2.05 and 2 at 2.06 Å) [NiO₆ octahedron, angles 85 to 95°]", "C1 and C2": "1 O at 1.25 Å and 2 C at 1.47 Å", "C3": "1 H at 1.10 Å, 1 O at 1.25 Å and 1 N at 1.33 Å (O–C–N 123°)", "C4 and C5": "3 H at 1.09 Å and 1 N at 1.45 Å", "O1 and O4": "1 C at 1.25 Å and 1 Ni at 2.05 to 2.06 Å (C–O–Ni 128 to 129°)", "O2": "1 C at 1.25 Å", "O3": "2 H at 0.99 Å (106° apart) and 1 Ni at 2.04 Å"}, "lowest_mixture_of_other_formulas": [{"formula": "(NH4)2CO3·H2O", "space_group": "Pnma", "share_of_atoms": 0.436, "formation_energy_eV_per_atom": -0.855, "structure_is_from": "OQMD"}, {"formula": "H2O", "space_group": "R-3", "share_of_atoms": 0.308, "formation_energy_eV_per_atom": -1.067, "structure_is_from": "the Materials Project"}, {"formula": "C", "share_of_atoms": 0.231}, {"formula": "Ni", "share_of_atoms": 0.026}], "energy_above_that_mixture_meV_per_atom": 180}, "measured": ["Measured at an unlisted temperature: a = 8.366 Å, b = 11.930 Å, c = 7.928 Å and β = 112.24° (Alleyne et al., Journal of the Chemical Society, Dalton Transactions, 1998; COD 7027107). The relaxed volume is 5.3% smaller. In the measured cell, the relaxed fractional coordinates put the farthest atom 0.66 Å from its measured place."], "notes_on_the_results": {"notes": ["DFT reaches this structure both by itself and after a learned potential has taken the relaxation's first steps. No distortion of lower symmetry was looked for, except any that an order of spins or orbitals brings, so the crystal may be unstable against one.", "The crystal's relaxation moved far from the starting structure.", "Its volume ends 5% smaller than in the measured structure from which it began. The calculation leaves out thermal and zero-point expansion.", "The strongest bonds, judged by their lengths, form chains, and the shortest contact between those is H–O at 1.70 Å. Between atoms other than H it is O–O at 2.69 Å.", "The magnetic order is undecided, since the lowest states are too close to rank with confidence. The spins lie 7.1 Å or more apart and hardly couple, so they would be paramagnetic at all but the lowest temperatures.", "The gap depends on the order: in r²SCAN+rVV10 and on the same k-points, another state, with opposed spins and no net moment, has a gap that is 0.12 eV wider.", "The band gap runs from the top of the valence bands at the zone-boundary point k = (0.5, 0, 0) in the majority spin to the bottom of the conduction bands at the zone-boundary point k = (0.5, 0, 0) in the other. The least direct gap within one spin lies at Γ. Here k is in the reciprocal axes of the conventional cell."]}, "run_times": {"relaxation_and_ground_state": ["The learned potential PET-OMat, first guess at the structure, which DFT may not use (78 atoms): 36 s on 4 vCPUs (AMD EPYC).", "r²SCAN+rVV10 single point, 11 runs: from 10 s (78 atoms, 12 k-points, light settings) to 26 s (156 atoms, 6 k-points, spin-polarised, light settings) on 16 vCPUs (AMD EPYC), summing to 3.1 min.", "r²SCAN+rVV10 relaxation, 5 runs (78 atoms, spin-polarised): from 18 s (20 k-points, 2 steps) to 68 s (12 k-points, 14 steps) on 16 vCPUs (AMD EPYC), summing to 3.8 min.", "r²SCAN+rVV10 single point with band energies, 2 runs (78 atoms, 60 k-points, spin-polarised): 42 s (bands at 22 k-points) and 78 s (bands at 69 k-points) on 16 vCPUs (AMD EPYC).", "Together these used 2.4 vCPU-hours."]}}